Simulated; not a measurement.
{"title": "A matched pair for the selective deposition of HfO₂: Hf(NO₃)₄, with no inhibitor, on TiSi₂(001) and on SiO₂", "precursor": "Hf(NO₃)₄ [tetrakis(nitrato)hafnium]", "series": ["Selective deposition: Hf(NO₃)₄ [tetrakis(nitrato)hafnium], with no inhibitor, on two surfaces. The first is each member in turn, and the second is amorphous SiO₂ with 4.1 OH per nm²", "Selective deposition: each precursor, with no inhibitor, on two surfaces. The first is bare C54-TiSi₂(001), and the second is amorphous SiO₂ with 4.1 OH per nm²"], "method": "Plane-wave PAW DFT, on periodic slabs. Learned potentials quenched any glass and proposed the poses and paths, and r²SCAN+rVV10 refined the lowest, so it gives the structures, bond lengths and charges. The other functionals' energies are single points on those structures, with hybrids only where the slab has a gap. A lower pose or path may exist, and only a few sorts of first reaction were searched.", "known_errors": "Such calculations failed our test of whether they predict a measured selectivity. A kinetic rule, which we fixed beforehand, turned their energies into a call of growth on one surface, on the other, or with no selectivity. It was right for 22 of 50 published cases (44%), where always saying “no selectivity” is right for 25. Of the 25 selective cases it got 6 and had 3 backwards, and it called 9 of the other 25 selective. Where all the functionals agreed it was right for 19 of 38. On 24 further cases it got 11, as does that same guess. This tests the slabs, the energies and that rule together, and says nothing of any one energy's accuracy. The simpler comparisons of rates that are given here weren't tested themselves, and neither they nor the methods' agreement should be read as a forecast of whether or where a film grows. Each surface is one small, ideal patch, which is taken to stay as it is. A rate is that of the most reactive site that was found, however scarce, so a face with few such sites can seem as reactive as one with many. Steps, grain boundaries, dirt, later reactions, the precursor's decomposition in the gas and the growth of nuclei are left out, so a ratio of first steps' rates isn't a film's selectivity. This method's transition states missed our check against measurements: r²SCAN+rVV10 put 18 of 19, mostly of small molecules on silicon and metals, lower against the gas than experiments do, and was off by 0.38 eV on average (76% of their mean size, or 3.7 decades in a rate at 250 °C), and rev-vdW-DF2 by 0.30 eV (59%). A second check judged r²SCAN+rVV10's mean errors by pass marks that we fixed beforehand. Its measurements are mostly of small molecules, and its desorptions mostly of weakly bound ones, near 200 K. The 55 free-energy barriers to desorption from metals were 22% off, mostly too high, which passes, but is no better than guessing one value for all (rev-vdW-DF2 was 30% off, mostly too low, and misses). Without Au and Ag r²SCAN+rVV10's error is 32%, which would miss. The 31 on bare oxides and graphite were 18% off, which passes (rev-vdW-DF2 was 29% off, and misses). The 20 prefactors of desorption were 1.5 decades off, mostly too high, which only just passes, but is no better than guessing one value for all. The 16 free-energy barriers to a first reaction on metals were 26% off, mostly too low, which misses (rev-vdW-DF2 was 26% off, mostly too low, and misses). The 14 free-energy barriers to a layer's decomposition on metals were 51% off, mostly too high, which misses, and is no better than guessing one value for all (rev-vdW-DF2 was 50% off, and misses). The worst was four times too high, in a perfect layer that left its fragments no free site, and 3 more layers gave no value. The 10 chances that a precursor reacts at a collision were 4.2 decades off, too high in 8, which misses, and is no better than guessing one value for all (rev-vdW-DF2 was 4.0 decades off, too high in 8, and misses). About half of those references are our estimates from the dose that saturates a face, whereas the calculation is for its best site. The 12 chances that H₂ or CH₄ reacts at a collision with a metal were 1.6 decades off, too high in 12, which passes (rev-vdW-DF2 was 1.0 decades off, too high in 10, and passes). The 43 full layers' densities were 27% off, which misses. On metals the outcome was right for 42 of 43 molecules that react on heating, and 18 of 27 that leave whole, which misses. Another 5 of its slowest cases hadn't ended. No rate was checked for a precursor of Mo, Ru or Hf, on a native oxide, or for any precursor on a layer. The TiSi₂(001) slab isn't in its lowest form. The values here count from the slab as it was prepared, unless they say otherwise. We didn't test whether a state has taken a lower form. The SiO₂ slab isn't in its lowest form. The values here count from the slab as it was prepared, unless they say otherwise.", "definitions": "Energies are electronic ones, in eV, with no zero-point term. A binding energy, a top and a reaction energy count from the surface and the molecule apart, and are negative where they lie lower. A reaction's top is its highest saddle, or what stands in for one, and its products may lie higher still. Its barrier is that top above the whole molecule's bound state, as it's given. No barrier was searched between that state and the gas or a path's start, so the desorption barrier is taken as the binding's size. A reaction's values are those of the site where its path was followed, and its product may lie lower at another. A table of the fastest reaction's rates takes each method's own fastest at each temperature. A star marks what is bound to the surface, and ·H a molecule or ligand that has taken up a hydrogen.", "rates": {"about": "Rates are by transition-state theory, from each named method's energies on r²SCAN+rVV10's structures, with a value for each temperature. The spread is the range of the methods' logarithms. rev-vdW-DF2 and optB88-vdW are close kin, so their agreement shows little. Gases are ideal, with their translation, rigid rotation, symmetry number and spin. Calculated vibrations are r²SCAN+rVV10's harmonic ones, of the whole molecule and of the surface's light atoms that it engages. A small imaginary one counts as real, and any under 50 cm⁻¹ is raised to that. Every site is taken to cover 0.2 nm², to match the calculated one, to ignore its neighbours and to trap each molecule that strikes it while it's empty. Desorption follows from that by detailed balance. “At once” marks a constant over kT/h, about 10¹³ s⁻¹, where this theory fails and no spread is given. A reaction's rate is how fast an unreacted site is converted for good, if that were its only reaction. A product can fall back until its by-product leaves, or until a further step uses it up, which is assumed to take a second. Only the time that a site spends unreacted is counted, so a rate can exceed that step's. A reaction with no barrier, whose product lies below the bound molecule, is taken straight from the gas, with no wait as that molecule, so its rate is an upper limit. The rate includes the wait for a molecule, so it can't exceed the collisions, and methods that all reach that limit may still differ on the barrier. Tunnelling, other conformers and a weakly bound molecule's free gliding are left out, so the spread isn't the whole error. These are single steps on an ideal face, and not rates of growth.", "celsius": [150, 250, 350], "pressures_Pa": {"precursor": 10}}, "surfaces": {"TiSi₂(001)": {"is": "bare C54-TiSi₂(001)", "note": "This four-layer slab takes a slight (2×1) distortion, which is calculated and not a measured one.", "work_function_eV": {"r²SCAN+rVV10": 3.84}}, "SiO₂": {"is": "amorphous SiO₂ with 4.1 OH per nm²", "note": "This is one patch of 1.5 nm² of one glass, whose sites differ from each other and from other patches'. It has strained small rings, and hollows about 5 Å deep.", "slab's_band_edges_from_the_vacuum_eV": {"r²SCAN+rVV10": {"highest_filled": -8.15, "lowest_empty": -1.93}, "HSE06-D3(BJ)": {"highest_filled": -9.09, "lowest_empty": -1.75}}}}, "precursor_on_the_clean_surfaces": {"TiSi₂(001)": {"cell": "1.57 nm², 96 atoms before the gas, 3×3 k-points and 540 eV", "doubts": ["Some of these results are doubtful; see the notes after them."], "whole_molecule": {"held_by": "4 bonds between its O and the face's Ti and 1 bond between its N and the face's Ti", "shortest_distances_Å": {"its O to the face's Ti": 1.97, "its N to the face's Ti": 2.06}, "its_most_stretched_bond": "N–O, by 13%", "bader_charge_of_the_bound_molecule_e": -1.73, "binding_energy_eV": {"r²SCAN+rVV10": -3.86, "rev-vdW-DF2": -3.59, "optB88-vdW": -3.95, "spread": "0.36 eV (9%)"}, "vibrations": "calculated", "desorption": {"log10_prefactor_per_second_at_250_C": 19.6, "log10_rate_constant_per_second": {"r²SCAN+rVV10": [-26.2, -17.4, -11.5], "rev-vdW-DF2": [-23.0, -14.8, -9.3], "optB88-vdW": [-27.2, -18.2, -12.2], "spread": [4.2, 3.4, 2.9]}}}, "fastest_reaction_by_r²SCAN+rVV10_at_250_C": {"equation": "Hf(NO₃)₄ → HfN₃O₁₀* + NO₂*, in which further bonds part too", "doubts": ["Some of these results are doubtful; see the notes after them."], "sort": "scission of its N–O bond", "bader_charge_of_the_gas's_atoms_at_its_end_e": -3.7, "reaction_energy_eV": {"r²SCAN+rVV10": -10.12, "rev-vdW-DF2": -9.49, "optB88-vdW": -10.09, "spread": "0.63 eV (6%)"}, "vibrations": "calculated", "notes_on_the_results": {"doubts": ["No barrier was found on the path to its product, so its rate is an upper limit.", "Bonds other than its own changed too, and the energies include that.", "Its reaction energy is that of a lower form of the product, to which no way was calculated."]}}, "log10_rate_of_the_fastest_reaction_per_site_per_second": {"r²SCAN+rVV10": [4.1, 4.0, 4.0], "rev-vdW-DF2": [4.1, 4.0, 4.0], "optB88-vdW": [4.1, 4.0, 4.0], "spread": [0.0, 0.0, 0.0]}, "notes_on_the_results": {"doubts": ["The face has rearranged under the bound molecule, in that 4 of its Si–Si and 2 of its Ti–Si bonds parted. The binding includes that, and no barrier to it was searched for.", "The search for poses also met a reacted state (Hf(NO₃)₄ → HfN₄O₁₁* + O*) at about -12.9 eV in r²SCAN+rVV10, below the bound molecule and every product on the surface that is given. No path to it is given, so the molecule may be held more firmly than these values and rates suggest.", "The single point of the bound molecule has a force of 0.20 eV/Å, where the run that made its structure had 0.01. That run had no spin, and the single point has moments."]}}, "SiO₂": {"cell": "1.45 nm², 101 atoms before the gas, 1×1 k-points and 540 eV", "whole_molecule": {"held_by": "1 bond between its Hf and the face's O and 2 hydrogen bonds between its O and the face's H", "shortest_distances_Å": {"its Hf to the face's O": 2.3, "its O to the face's H": 1.88}, "its_most_stretched_bond": "Hf–O, by 8%", "bader_charge_of_the_bound_molecule_e": -0.08, "binding_energy_eV": {"r²SCAN+rVV10": -1.58, "rev-vdW-DF2": -1.32, "optB88-vdW": -1.7, "HSE06-D3(BJ)": -1.44, "ωB97M-V": -1.6, "spread": "0.38 eV (24%)"}, "vibrations": "calculated", "desorption": {"log10_prefactor_per_second_at_250_C": 20.7, "log10_rate_constant_per_second": {"r²SCAN+rVV10": [3.1, 6.4, 8.7], "rev-vdW-DF2": [6.2, 9.0, 10.8], "optB88-vdW": [1.6, 5.3, 7.7], "HSE06-D3(BJ)": [4.7, 7.8, 9.8], "ωB97M-V": [2.8, 6.3, 8.6], "spread": [4.6, 3.7, 3.1]}}}, "fastest_reaction_by_r²SCAN+rVV10_at_250_C": {"equation": "O–H* + Hf(NO₃)₄ → O–Hf(NO₃)₃* + HNO₃", "sort": "exchange of its NO₃ with the face's O–H", "lengths_at_its_top_Å": {"O–H, parting": 0.97, "H–O, forming": 2.13, "Hf–O, forming": 2.3}, "barrier_eV": {"r²SCAN+rVV10": 1.09, "rev-vdW-DF2": 1.07, "optB88-vdW": 1.18, "HSE06-D3(BJ)": 1.09, "ωB97M-V": 1.05, "spread": "0.13 eV (12%)"}, "top_eV": {"r²SCAN+rVV10": -0.49, "rev-vdW-DF2": -0.25, "optB88-vdW": -0.52, "HSE06-D3(BJ)": -0.35, "ωB97M-V": -0.55, "spread": "0.30 eV (61%)"}, "reaction_energy_with_the_by_product_in_the_gas_eV": {"r²SCAN+rVV10": -0.33, "rev-vdW-DF2": -0.19, "optB88-vdW": -0.35, "HSE06-D3(BJ)": -0.32, "ωB97M-V": -0.33, "spread": "0.16 eV (48%)"}, "the_same_with_the_product_settled_to_a_lower_form_which_the_rates_do_not_use_eV": {"r²SCAN+rVV10": -0.5, "rev-vdW-DF2": -0.39, "optB88-vdW": -0.57, "HSE06-D3(BJ)": -0.51, "ωB97M-V": -0.5, "spread": "0.18 eV (36%)"}, "desorption_barrier_of_the_by_product_eV": {"r²SCAN+rVV10": 0.69, "rev-vdW-DF2": 0.54, "optB88-vdW": 0.64, "HSE06-D3(BJ)": 0.54, "ωB97M-V": 0.65, "spread": "0.15 eV (22%)"}, "vibrations": "calculated", "log10_prefactor_per_second_at_250_C": 14.6}, "log10_rate_of_the_fastest_reaction_per_site_per_second": {"r²SCAN+rVV10": [1.3, 1.4, 0.9], "rev-vdW-DF2": [-0.6, -0.9, -1.2], "optB88-vdW": [0.1, 1.6, 1.0], "HSE06-D3(BJ)": [0.6, 0.1, -0.3], "ωB97M-V": [1.8, 2.0, 1.3], "spread": [2.4, 2.9, 2.5]}}}, "comparison": {"about": "These are calculated steps on ideal slabs, and no forecast of whether or where a film grows, even where the methods agree. A rule that we built on such steps called 22 of 50 published cases of selective deposition rightly (44%), where always saying “no selectivity” gets 25. What follows comes from the same states as the rates above. The precursor's uptake is how often an empty site gains it for at least a second. Where the bound molecule stays that long, every collision is assumed to count, less any that a calculated saddle before that state turns back. Otherwise it's the collisions times the chance of its likeliest reaction that leaves its central atom there. It has a range where a product can fall back or carry that atom off, or where the whole molecule, if it ignored its neighbours, would fill most sites but leaves within a second, as the further step that uses that state up takes a second or no time. Where r²SCAN+rVV10 has a by-product leave within that second, its calculated exit is the further step, and gives no range.", "log10_of_the_precursor's_uptake_on_TiSi₂(001)_over_that_on_SiO₂": {"r²SCAN+rVV10": ["0.0 to 1.8", 2.6, 3.2], "rev-vdW-DF2": [4.7, 5.0, 5.2], "optB88-vdW": ["0.0 to 1.5", 2.4, 3.0], "spread": [4.7, 2.6, 2.2]}, "at_250_C": "By r²SCAN+rVV10, on TiSi₂(001) the precursor binds by 3.9 eV and stays, and is assumed to be taken up at every collision, which is an upper limit, as any barrier on its way in is left out. On TiSi₂(001) the face has to rearrange to reach its bound state. On SiO₂ the precursor is taken up by reacting (O–H* + Hf(NO₃)₄ → O–Hf(NO₃)₃* + HNO₃), at about 10^1 s⁻¹. Its calculated uptake is at least tenfold faster on TiSi₂(001) by all 3 methods. It's over 1 s⁻¹ on both by r²SCAN+rVV10 and optB88-vdW."}, "run_times": {"about": "Measured hours of all the calculations that this pair draws on, most of which other records share. A card is a GPU.", "programs": ["dft", "dft", "PET-MAD-S 1.6.0", "dft-python", "simple-dftd3 1.7"], "r²SCAN+rVV10": {"core_hours": 435.08, "card_hours": 0.17}, "rev-vdW-DF2": {"core_hours": 18.59}, "optB88-vdW": {"core_hours": 14.84}, "HSE06-D3(BJ)": {"core_hours": 1.03, "card_hours": 0.04}, "ωB97M-V": {"core_hours": 9.36, "card_hours": 0.1}, "searches, and other runs": {"core_hours": 115.93, "card_hours": 0.08}}}